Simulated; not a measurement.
{"formula": "RbK3Cd2Sn2", "space_group": "Pm", "property": "orbital make-up of the electronic states", "method": {"name": "r²SCAN, with Löwdin's projections of the states", "program": "our DFT code", "known_error": "In our tests on 61 crystals, our DFT code and VASP agreed within 0.05 eV on a centre and 1 point on a share nine times in ten, but another choice of orbitals often changes a share by 10 to 60% of itself, and typically moves a centre by 0.1 eV, or by 0.3 for an early metal's d and 0.7 for a metal's p."}, "notes": ["Our DFT code projects the states on free atoms' orbitals, made orthogonal by Löwdin's method, and our own script averages over energy, so counts and shares are approximate.", "A shell's centre is the mean energy of the middle 80% of its filled states, over all its element's atoms, and its marks are the means around their 10% and 90% points. Its count includes its share of the bonds, so a formally empty shell has one too.", "In our tests against measurement (in arXiv:1505.05245 and arXiv:2007.11150), r²SCAN put the d states of Zn and Cd 1.6 to 3.2 eV too high.", "Energies are from the valence-band top, and states are counted down to −17 eV. A shell may have gaps between its marks, so its centre is a mean and needn't be a level. Weight in a distant band can pull a mark far out, and the centre too.", "The shares of the highest filled and the lowest empty state are means over any states that are degenerate with them. Those within 0.3 eV can differ, since a flatter band nearby can outweigh that state.", "These states are calculated without spin–orbit coupling, which would split Rb 4p and Sn 5p."], "caution": "Some of these results are doubtful; see the notes after them.", "structure": {"cell": {"a": 6.933, "b": 6.522, "c": 7.103, "beta": 104.15}, "sites": [["Rb", "1a", 0, 0, 0], ["K", "1a", 0.3454, 0, 0.6598], ["K", "1b", 0.0666, 0.5, 0.368], ["K", "1b", 0.7186, 0.5, 0.7049], ["Cd", "2c", 0.5357, 0.2501, 0.1828], ["Sn", "1a", 0.7879, 0, 0.451], ["Sn", "1b", 0.2774, 0.5, 0.9199]], "relaxed_in": "r²SCAN", "starting_structure": "a calculated one from the Open Quantum Materials Database"}, "values": {"filled_shells": {"Rb 4p": {"electrons_per_atom": 6.0, "centre_eV": -12.53, "lower_mark_eV": -12.6, "upper_mark_eV": -12.5}, "K 3p": {"electrons_per_atom": 6.0, "centre_eV": -15.39, "lower_mark_eV": -15.5, "upper_mark_eV": -15.3}, "Cd 4d": {"electrons_per_atom": 10.0, "centre_eV": -8.99, "lower_mark_eV": -9.3, "upper_mark_eV": -8.8}, "Sn 5s": {"electrons_per_atom": 1.7, "centre_eV": -6.42, "lower_mark_eV": -7.9, "upper_mark_eV": -3.2}, "Sn 5p": {"electrons_per_atom": 3.9, "centre_eV": -1.11, "lower_mark_eV": -3.2, "upper_mark_eV": -0.3}}, "shares_within_0.3_eV_of_the_valence_band_top_percent": {"Sn 5p": 83, "Cd 4d": 1, "the rest": 16}, "shares_within_0.3_eV_of_the_conduction_band_bottom_percent": {"Sn 5p": 18, "the rest": 82}, "shares_of_the_highest_filled_state_percent": {"Sn 5p": 89, "Cd 4d": 1, "the rest": 10}, "shares_of_the_lowest_empty_state_percent": {"Sn 5p": 22, "the rest": 78}}, "ground_state": {"method": "r²SCAN", "program": "our DFT code", "energy_above_hull_meV_per_atom": 3, "magnetic_order": "none"}, "notes_on_the_results": {"notes": ["The highest energy at which Rb 4p holds most of the states is −12.47 eV, and the next band begins 2.80 eV above that. The highest energy at which K 3p holds most of the states is −15.27 eV, and the next band begins 2.70 eV above that.", "The rest of the states lies in shells that aren't named, such as most elements' outer s, or in no orbital, as between the atoms. At the conduction-band bottom it is so large that the named shells are a poor description. Most metals' empty p shells aren't projected on, so their neighbours' counts and shares take in part of that weight.", "The remaining notes are on the crystal's structure and ground state.", "In r²SCAN, a gap as narrow as this crystal's is often half the real one, or less."]}, "run_times": {"this_property": ["Our DFT code, r²SCAN single point with density of states (8 atoms, 5×5×5 k-mesh, 648-point k-mesh for the density of states): 27 s on 16 vCPUs (AMD EPYC)."]}}